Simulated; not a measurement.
{"material": "amorphous Ge₀.₇Ga₀.₃O₁.₈₅ on 4H-SiC", "family": "amorphous insulators on GaN and silicon carbide", "design": {"channel": "4H-SiC", "host": "Ge", "guest": "Ga", "share": 0.3, "nitrogen": 0}, "what": "one periodic stack of amorphous Ge₀.₇Ga₀.₃O₁.₈₅ and 4H-SiC(0001), with two interfaces", "formula": "Ga12C120Ge28H24O86Si120", "method": "Quenched from the melt with the learned potential PET-MAD, and partly relaxed in r²SCAN with the channel's inner planes held. The barriers use this stack's line-up, HSE06 edges for the channel, and dielectric-dependent PBE0 edges for the vibrating glass. The channel is two mirrored halves, whose backs are capped with hydrogen and face each other across a gap.", "check_against_measurements": {"summary": "Barriers for holes were compared with 18 photoemission values from three groups, mostly of simple oxides on GaN. A change of insulator within one group's values was 0.63 eV off, against 1.03 eV for predicting no change, but among the metal oxides alone it was hardly better than predicting no change. Barriers for electrons failed the same check (1.6 eV off, no better than no change), and oxynitrides, the interface's own dipole and the other properties are unchecked.", "properties": {"barrier for holes": {"bar": "missed, with an error in a change of 0.63 eV, where 0.5 was allowed and predicting no change gives 1.03", "least_change_taken_as_resolved": "0.65 eV"}}, "failed": {"barrier for electrons": "an error in a change of 1.63 eV, against a bar of 0.50 and 1.60 for predicting no change"}}, "known_limit": "Against 12 measured cases on GaN and SiC, ten of this method's conduction edges were within about 0.8 eV, as often high as low. MgO's was about 3 eV too low, and that of an oxide of Al and Ti 1.5 eV too high. So a change in the barrier for electrons between insulators was no better than predicting none.", "caveats": ["By our own rule, a cell is partly crystallised if its cations' strongest Bragg peak is over half a perfect crystal's. Glassy ones have 0.15 to 0.4 of it, and some lie between.", "The hybrid's gaps of these glasses can miss those of real films by about 2 eV either way. Silica's is 9.9 eV against a measured 8.9 (Afanas'ev and Stesmans, 2000), and MgO's barriers on GaN are 2.3 eV for holes and 0.1 for electrons, against a measured 1.2 and 2.8 (Supardan and colleagues, 2019)."], "quench_ps": 13.8, "partly_crystallised": false, "strongest_bragg_peak_of_the_cations": 0.184, "barriers_ev": {"electrons": 0.603, "holes": 2.394}, "r2scan_gap_at_one_k_point_ev": 0.037, "largest_force_left_ev_angstrom": 0.033, "structure_from_learned_potential": {"lattice_angstrom": [[9.228, 5.328, 0.0], [-9.228, 5.328, 0.0], [0.0, 0.0, 48.585]], "sites_fractional": [["Si", 0.0023, 0.5031, 0.5628], ["Si", 0.1669, 0.8305, 0.5624], ["Si", 0.999, 0.9986, 0.5642], ["Si", 0.1707, 0.3377, 0.5662], ["Si", 0.3338, 0.6685, 0.5644], ["Si", 0.3369, 0.1608, 0.5669], ["Si", 0.501, 0.5019, 0.5653], ["Si", 0.6732, 0.8363, 0.5643], ["Si", 0.5029, 0.9998, 0.5635], ["Si", 0.6764, 0.3378, 0.5645], ["Si", 0.8358, 0.6685, 0.5634], ["Si", 0.8406, 0.1705, 0.5638], ["C", 0.1697, 0.6664, 0.5499], ["C", 0.3351, 0.9991, 0.5507], ["C", 0.1708, 0.168, 0.5536], ["C", 0.3362, 0.5023, 0.5518], ["C", 0.5032, 0.8327, 0.5517], ["C", 0.5025, 0.3331, 0.5534], ["C", 0.6678, 0.6663, 0.5513], ["C", 0.836, 0.0027, 0.5504], ["C", 0.6709, 0.1684, 0.5514], ["C", 0.8369, 0.5038, 0.5502], ["C", 0.0012, 0.8339, 0.5504], ["C", 0.0055, 0.337, 0.551], ["Si", 0.1673, 0.6664, 0.5117], ["Si", 0.3336, 0.0004, 0.5123], ["Si", 0.1677, 0.1671, 0.5135], ["Si", 0.3336, 0.5003, 0.5127], ["Si", 0.5005, 0.8329, 0.5126], ["Si", 0.5, 0.333, 0.5133], ["Si", 0.6665, 0.6663, 0.5124], ["Si", 0.8336, 0.0005, 0.5122], ["Si", 0.6674, 0.167, 0.5125], ["Si", 0.8337, 0.5007, 0.5119], ["Si", 0.9998, 0.8334, 0.512], ["Si", 0.0013, 0.3339, 0.5124], ["C", 0.1667, 0.5, 0.4994], ["C", 0.3333, 0.8333, 0.4994], ["C", 0.1667, 1.0, 0.4994], ["C", 0.3333, 0.3333, 0.4994], ["C", 0.5, 0.6667, 0.4994], ["C", 0.5, 0.1667, 0.4994], ["C", 0.6667, 0.5, 0.4994], ["C", 0.8333, 0.8333, 0.4994], ["C", 0.6667, 1.0, 0.4994], ["C", 0.8333, 0.3333, 0.4994], ["C", 0.0, 0.6667, 0.4994], ["C", 0.0, 0.1667, 0.4994], ["Si", 0.1667, 0.5, 0.4604], ["Si", 0.3333, 0.8333, 0.4604], ["Si", 0.1667, 1.0, 0.4604], ["Si", 0.3333, 0.3333, 0.4604], ["Si", 0.5, 0.6667, 0.4604], ["Si", 0.5, 0.1667, 0.4604], ["Si", 0.6667, 0.5, 0.4604], ["Si", 0.8333, 0.8333, 0.4604], ["Si", 0.6667, 1.0, 0.4604], ["Si", 0.8333, 0.3333, 0.4604], ["Si", 0.0, 0.6667, 0.4604], ["Si", 0.0, 0.1667, 0.4604], ["C", 0.1667, 0.6667, 0.4474], ["C", 0.3333, 0.0, 0.4474], ["C", 0.1667, 0.1667, 0.4474], ["C", 0.3333, 0.5, 0.4474], ["C", 0.5, 0.8333, 0.4474], ["C", 0.5, 0.3333, 0.4474], ["C", 0.6667, 0.6667, 0.4474], ["C", 0.8333, 0.0, 0.4474], ["C", 0.6667, 0.1667, 0.4474], ["C", 0.8333, 0.5, 0.4474], ["C", 0.0, 0.8333, 0.4474], ["C", 0.0, 0.3333, 0.4474], ["Si", 0.1667, 0.6667, 0.4086], ["Si", 0.3333, 0.0, 0.4086], ["Si", 0.1667, 0.1667, 0.4086], ["Si", 0.3333, 0.5, 0.4086], ["Si", 0.5, 0.8333, 0.4086], ["Si", 0.5, 0.3333, 0.4086], ["Si", 0.6667, 0.6667, 0.4086], ["Si", 0.8333, 0.0, 0.4086], ["Si", 0.6667, 0.1667, 0.4086], ["Si", 0.8333, 0.5, 0.4086], ["Si", 0.0, 0.8333, 0.4086], ["Si", 0.0, 0.3333, 0.4086], ["C", 1.0, 0.5, 0.3957], ["C", 0.1667, 0.8333, 0.3957], ["C", 0.0, 0.0, 0.3957], ["C", 0.1667, 0.3333, 0.3957], ["C", 0.3333, 0.6667, 0.3957], ["C", 0.3333, 0.1667, 0.3957], ["C", 0.5, 0.5, 0.3957], ["C", 0.6667, 0.8333, 0.3957], ["C", 0.5, 1.0, 0.3957], ["C", 0.6667, 0.3333, 0.3957], ["C", 0.8333, 0.6667, 0.3957], ["C", 0.8333, 0.1667, 0.3957], ["Si", 1.0, 0.5, 0.3568], ["Si", 0.1667, 0.8333, 0.3568], ["Si", 0.0, 0.0, 0.3568], ["Si", 0.1667, 0.3333, 0.3568], ["Si", 0.3333, 0.6667, 0.3568], ["Si", 0.3333, 0.1667, 0.3568], ["Si", 0.5, 0.5, 0.3568], ["Si", 0.6667, 0.8333, 0.3568], ["Si", 0.5, 1.0, 0.3568], ["Si", 0.6667, 0.3333, 0.3568], ["Si", 0.8333, 0.6667, 0.3568], ["Si", 0.8333, 0.1667, 0.3568], ["C", 0.1667, 0.6667, 0.3438], ["C", 0.3333, 0.0, 0.3438], ["C", 0.1667, 0.1667, 0.3438], ["C", 0.3333, 0.5, 0.3438], ["C", 0.5, 0.8333, 0.3438], ["C", 0.5, 0.3333, 0.3438], ["C", 0.6667, 0.6667, 0.3438], ["C", 0.8333, 0.0, 0.3438], ["C", 0.6667, 0.1667, 0.3438], ["C", 0.8333, 0.5, 0.3438], ["C", 0.0, 0.8333, 0.3438], ["C", 0.0, 0.3333, 0.3438], ["H", 0.1667, 0.6667, 0.3217], ["H", 0.3333, 0.0, 0.3217], ["H", 0.1667, 0.1667, 0.3217], ["H", 0.3333, 0.5, 0.3217], ["H", 0.5, 0.8333, 0.3217], ["H", 0.5, 0.3333, 0.3217], ["H", 0.6667, 0.6667, 0.3217], ["H", 0.8333, 0.0, 0.3217], ["H", 0.6667, 0.1667, 0.3217], ["H", 0.8333, 0.5, 0.3217], ["H", 0.0, 0.8333, 0.3217], ["H", 0.0, 0.3333, 0.3217], ["Si", 0.0041, 0.4991, 0.9988], ["Si", 0.1683, 0.8308, 0.9992], ["Si", 0.0022, 0.0003, 0.9989], ["Si", 0.1652, 0.3321, 0.999], ["Si", 0.3335, 0.6668, 0.9987], ["Si", 0.3321, 0.1655, 0.9996], ["Si", 0.5016, 0.5018, 0.9998], ["Si", 0.6685, 0.8336, 0.9998], ["Si", 0.507, 0.0058, 0.9992], ["Si", 0.6657, 0.3333, 0.0008], ["Si", 0.8339, 0.667, 1.0], ["Si", 0.8353, 0.1706, 0.0007], ["C", 0.1674, 0.6663, 0.0129], ["C", 0.3353, 0.9989, 0.0126], ["C", 0.1665, 0.1665, 0.0132], ["C", 0.3342, 0.5004, 0.0124], ["C", 0.5018, 0.8352, 0.0122], ["C", 0.4985, 0.3338, 0.0131], ["C", 0.6679, 0.6673, 0.0138], ["C", 0.835, 0.0007, 0.0125], ["C", 0.6683, 0.1689, 0.0143], ["C", 0.8358, 0.5007, 0.0124], ["C", 0.002, 0.8329, 0.0128], ["C", 0.0018, 0.3349, 0.0139], ["Si", 0.1667, 0.6665, 0.0513], ["Si", 0.3336, 0.9995, 0.0512], ["Si", 0.1664, 0.1667, 0.0513], ["Si", 0.3333, 0.4999, 0.0511], ["Si", 0.5001, 0.8337, 0.0511], ["Si", 0.4992, 0.3334, 0.0516], ["Si", 0.6668, 0.6667, 0.0519], ["Si", 0.8339, 0.0001, 0.0513], ["Si", 0.6667, 0.1669, 0.0521], ["Si", 0.8342, 0.5002, 0.0513], ["Si", 0.0006, 0.8334, 0.0513], ["Si", 0.0005, 0.3339, 0.0517], ["C", 0.1667, 0.5, 0.0647], ["C", 0.3333, 0.8333, 0.0647], ["C", 0.1667, 1.0, 0.0647], ["C", 0.3333, 0.3333, 0.0647], ["C", 0.5, 0.6667, 0.0647], ["C", 0.5, 0.1667, 0.0647], ["C", 0.6667, 0.5, 0.0647], ["C", 0.8333, 0.8333, 0.0647], ["C", 0.6667, 1.0, 0.0647], ["C", 0.8333, 0.3333, 0.0647], ["C", 0.0, 0.6667, 0.0647], ["C", 0.0, 0.1667, 0.0647], ["Si", 0.1667, 0.5, 0.1036], ["Si", 0.3333, 0.8333, 0.1036], ["Si", 0.1667, 1.0, 0.1036], ["Si", 0.3333, 0.3333, 0.1036], ["Si", 0.5, 0.6667, 0.1036], ["Si", 0.5, 0.1667, 0.1036], ["Si", 0.6667, 0.5, 0.1036], ["Si", 0.8333, 0.8333, 0.1036], ["Si", 0.6667, 1.0, 0.1036], ["Si", 0.8333, 0.3333, 0.1036], ["Si", 0.0, 0.6667, 0.1036], ["Si", 0.0, 0.1667, 0.1036], ["C", 0.1667, 0.6667, 0.1166], ["C", 0.3333, 0.0, 0.1166], ["C", 0.1667, 0.1667, 0.1166], ["C", 0.3333, 0.5, 0.1166], ["C", 0.5, 0.8333, 0.1166], ["C", 0.5, 0.3333, 0.1166], ["C", 0.6667, 0.6667, 0.1166], ["C", 0.8333, 0.0, 0.1166], ["C", 0.6667, 0.1667, 0.1166], ["C", 0.8333, 0.5, 0.1166], ["C", 0.0, 0.8333, 0.1166], ["C", 0.0, 0.3333, 0.1166], ["Si", 0.1667, 0.6667, 0.1555], ["Si", 0.3333, 0.0, 0.1555], ["Si", 0.1667, 0.1667, 0.1555], ["Si", 0.3333, 0.5, 0.1555], ["Si", 0.5, 0.8333, 0.1555], ["Si", 0.5, 0.3333, 0.1555], ["Si", 0.6667, 0.6667, 0.1555], ["Si", 0.8333, 0.0, 0.1555], ["Si", 0.6667, 0.1667, 0.1555], ["Si", 0.8333, 0.5, 0.1555], ["Si", 0.0, 0.8333, 0.1555], ["Si", 0.0, 0.3333, 0.1555], ["C", 1.0, 0.5, 0.1683], ["C", 0.1667, 0.8333, 0.1683], ["C", 0.0, 0.0, 0.1683], ["C", 0.1667, 0.3333, 0.1683], ["C", 0.3333, 0.6667, 0.1683], ["C", 0.3333, 0.1667, 0.1683], ["C", 0.5, 0.5, 0.1683], ["C", 0.6667, 0.8333, 0.1683], ["C", 0.5, 1.0, 0.1683], ["C", 0.6667, 0.3333, 0.1683], ["C", 0.8333, 0.6667, 0.1683], ["C", 0.8333, 0.1667, 0.1683], ["Si", 1.0, 0.5, 0.2073], ["Si", 0.1667, 0.8333, 0.2073], ["Si", 0.0, 0.0, 0.2073], ["Si", 0.1667, 0.3333, 0.2073], ["Si", 0.3333, 0.6667, 0.2073], ["Si", 0.3333, 0.1667, 0.2073], ["Si", 0.5, 0.5, 0.2073], ["Si", 0.6667, 0.8333, 0.2073], ["Si", 0.5, 1.0, 0.2073], ["Si", 0.6667, 0.3333, 0.2073], ["Si", 0.8333, 0.6667, 0.2073], ["Si", 0.8333, 0.1667, 0.2073], ["C", 0.1667, 0.6667, 0.2203], ["C", 0.3333, 0.0, 0.2203], ["C", 0.1667, 0.1667, 0.2203], ["C", 0.3333, 0.5, 0.2203], ["C", 0.5, 0.8333, 0.2203], ["C", 0.5, 0.3333, 0.2203], ["C", 0.6667, 0.6667, 0.2203], ["C", 0.8333, 0.0, 0.2203], ["C", 0.6667, 0.1667, 0.2203], ["C", 0.8333, 0.5, 0.2203], ["C", 0.0, 0.8333, 0.2203], ["C", 0.0, 0.3333, 0.2203], ["H", 0.1667, 0.6667, 0.2423], ["H", 0.3333, 0.0, 0.2423], ["H", 0.1667, 0.1667, 0.2423], ["H", 0.3333, 0.5, 0.2423], ["H", 0.5, 0.8333, 0.2423], ["H", 0.5, 0.3333, 0.2423], ["H", 0.6667, 0.6667, 0.2423], ["H", 0.8333, 0.0, 0.2423], ["H", 0.6667, 0.1667, 0.2423], ["H", 0.8333, 0.5, 0.2423], ["H", 0.0, 0.8333, 0.2423], ["H", 0.0, 0.3333, 0.2423], ["O", 0.7399, 0.8258, 0.8132], ["O", 0.0016, 0.5193, 0.5964], ["O", 0.5279, 0.1842, 0.7456], ["O", 0.1226, 0.5442, 0.9145], ["Ge", 0.8344, 0.8294, 0.6161], ["Ge", 0.1046, 0.3816, 0.7796], ["O", 0.4825, 0.5527, 0.8354], ["O", 0.7835, 0.2949, 0.9262], ["Ge", 0.553, 0.0354, 0.7572], ["O", 0.3977, 0.0071, 0.8711], ["O", 0.177, 0.3533, 0.5996], ["Ge", 0.188, 0.714, 0.6215], ["O", 0.0907, 0.6822, 0.8641], ["Ge", 0.0913, 0.5343, 0.8795], ["O", 0.8321, 0.6701, 0.598], ["O", 0.2368, 0.939, 0.8281], ["Ge", 0.8501, 0.487, 0.62], ["Ga", 0.5925, 0.5244, 0.6312], ["Ge", 0.6229, 0.0824, 0.6655], ["Ge", 0.1897, 0.759, 0.8331], ["O", 0.6845, 0.3776, 0.7879], ["O", 0.1513, 0.9202, 0.7735], ["O", 0.6528, 0.3301, 0.9679], ["O", 0.6806, 0.6828, 0.9164], ["O", 0.9032, 0.3699, 0.6429], ["O", 0.3701, 0.1967, 0.7976], ["O", 0.7598, 0.4036, 0.7319], ["O", 0.3298, 0.6698, 0.966], ["Ge", 0.8406, 0.2278, 0.8983], ["Ga", 0.4929, 0.2996, 0.7706], ["O", 0.7372, 0.1529, 0.767], ["O", 0.1855, 0.0948, 0.6753], ["O", 0.9242, 0.6655, 0.7521], ["O", 0.9153, 0.3757, 0.8743], ["O", 0.5328, 0.9021, 0.673], ["O", 0.2983, 0.8778, 0.6397], ["O", 0.1208, 0.2943, 0.751], ["Ge", 0.8083, 0.8474, 0.8985], ["O", 0.6905, 0.8369, 0.5974], ["O", 0.3389, 0.7373, 0.8363], ["O", 0.541, 0.9004, 0.7368], ["O", 0.3412, 0.8323, 0.9177], ["O", 0.6937, 0.7185, 0.6422], ["O", 0.1467, 0.8488, 0.7088], ["Ge", 0.405, 0.0374, 0.6206], ["O", 0.9056, 0.1335, 0.8539], ["Ge", 0.3536, 0.9905, 0.9062], ["Ga", 0.304, 0.5008, 0.6219], ["Ga", 0.9974, 0.3245, 0.9476], ["O", 0.6773, 0.0868, 0.8863], ["O", 0.7068, 0.3556, 0.5973], ["O", 0.2397, 0.1344, 0.7313], ["O", 0.5347, 0.1506, 0.644], ["O", 0.1899, 0.9861, 0.913], ["Ge", 0.0093, 0.0436, 0.6655], ["O", 0.7106, 0.2149, 0.6907], ["O", 0.7524, 0.0644, 0.6455], ["O", 0.009, 0.9913, 0.9659], ["Ge", 0.2495, 0.038, 0.7027], ["Ge", 0.9775, 0.3025, 0.8377], ["O", 0.2079, 0.5769, 0.6442], ["O", 0.5744, 0.6754, 0.6959], ["O", 0.6175, 0.0131, 0.8321], ["O", 0.4868, 0.5078, 0.5994], ["Ge", 0.622, 0.1895, 0.9453], ["O", 0.9813, 0.225, 0.9151], ["O", 0.323, 0.1525, 0.9668], ["Ge", 0.7278, 0.3987, 0.8255], ["Ge", 0.4533, 0.4869, 0.6876], ["Ga", 0.5069, 0.8075, 0.704], ["Ge", 0.6691, 0.6681, 0.9517], ["O", 0.3163, 0.6639, 0.5988], ["O", 0.8622, 0.1853, 0.5967], ["O", 0.9798, 0.9799, 0.5972], ["O", 0.2655, 0.5223, 0.7913], ["O", 0.0112, 0.6436, 0.6402], ["O", 0.5408, 0.3935, 0.6951], ["O", 0.3131, 0.6776, 0.7006], ["Ge", 0.7948, 0.3367, 0.7636], ["O", 0.3454, 0.1405, 0.6006], ["O", 0.9801, 0.4366, 0.7677], ["O", 0.7554, 0.5702, 0.8341], ["O", 0.8199, 0.6652, 0.9665], ["O", 0.8342, 0.185, 0.968], ["O", 0.0439, 0.206, 0.6485], ["Ge", 0.5721, 0.0931, 0.858], ["O", 0.2867, 0.4067, 0.7043], ["O", 0.422, 0.0731, 0.697], ["O", 0.6034, 0.2673, 0.8476], ["O", 0.4926, 0.1529, 0.9203], ["Ga", 0.758, 0.9666, 0.8375], ["O", 0.1676, 0.8279, 0.9652], ["Ge", 0.1979, 0.7195, 0.7161], ["O", 0.1519, 0.4518, 0.8519], ["Ga", 0.216, 0.696, 0.9414], ["O", 0.5314, 0.0277, 0.9661], ["O", 0.4191, 0.477, 0.6507], ["O", 0.0711, 0.6663, 0.805], ["Ga", 0.0404, 0.5239, 0.6649], ["O", 0.2039, 0.7028, 0.7515], ["O", 0.0206, 0.4999, 0.9654], ["Ga", 0.7679, 0.7685, 0.6784], ["Ge", 0.6659, 0.6731, 0.8345], ["O", 0.4387, 0.411, 0.7527], ["O", 0.0333, 0.258, 0.8069], ["O", 0.9532, 0.8873, 0.6452], ["Ga", 0.3267, 0.5692, 0.8262], ["O", 0.1506, 0.3268, 0.9663], ["O", 0.1615, 0.8178, 0.5954], ["O", 0.4997, 0.992, 0.5966], ["O", 0.7216, 0.8001, 0.8644], ["Ga", 0.1677, 0.0049, 0.9488], ["Ge", 0.878, 0.5826, 0.7197], ["Ge", 0.3002, 0.0129, 0.7956], ["O", 0.8768, 0.3751, 0.8217], ["Ga", 0.5782, 0.2531, 0.7066], ["O", 0.4337, 0.9693, 0.785], ["Ge", 0.9004, 0.209, 0.6313], ["Ge", 0.0846, 0.7338, 0.7715], ["O", 0.7195, 0.4751, 0.6433], ["Ge", 0.2744, 0.3124, 0.735], ["O", 0.8247, 0.65, 0.6942], ["O", 0.8725, 0.9577, 0.6903], ["O", 0.0255, 0.562, 0.7027], ["O", 0.5166, 0.5175, 0.9662], ["O", 0.6712, 0.8215, 0.9664]]}, "structure_after_r2scan": {"lattice_angstrom": [[9.228, 5.328, 0.0], [-9.228, 5.328, 0.0], [0.0, 0.0, 48.585]], "sites_fractional": [["Si", 0.0013, 0.5037, 0.5633], ["Si", 0.1654, 0.8308, 0.5622], ["Si", 0.997, 0.9974, 0.5643], ["Si", 0.1687, 0.3356, 0.5657], ["Si", 0.332, 0.6673, 0.564], ["Si", 0.3338, 0.1598, 0.5666], ["Si", 0.4993, 0.5015, 0.5655], ["Si", 0.6709, 0.836, 0.5644], ["Si", 0.5009, 0.0001, 0.5638], ["Si", 0.6756, 0.3376, 0.5652], ["Si", 0.8339, 0.6683, 0.5638], ["Si", 0.8386, 0.1703, 0.5643], ["C", 0.1676, 0.6657, 0.5499], ["C", 0.3333, 0.9985, 0.5505], ["C", 0.168, 0.166, 0.5532], ["C", 0.3343, 0.5008, 0.5515], ["C", 0.5012, 0.8326, 0.5518], ["C", 0.5011, 0.3322, 0.5538], ["C", 0.666, 0.6657, 0.5514], ["C", 0.8337, 0.0024, 0.5505], ["C", 0.6689, 0.1677, 0.5517], ["C", 0.8351, 0.5031, 0.5506], ["C", 0.9991, 0.8327, 0.5504], ["C", 0.0029, 0.3365, 0.5513], ["Si", 0.167, 0.6664, 0.5118], ["Si", 0.3336, 0.0005, 0.5122], ["Si", 0.1673, 0.1668, 0.5134], ["Si", 0.3338, 0.5004, 0.5127], ["Si", 0.5006, 0.8332, 0.5127], ["Si", 0.5003, 0.3332, 0.5135], ["Si", 0.6665, 0.6665, 0.5126], ["Si", 0.8336, 0.0009, 0.5123], ["Si", 0.6675, 0.1672, 0.5127], ["Si", 0.8338, 0.501, 0.5122], ["Si", 0.9997, 0.8333, 0.5121], ["Si", 0.0011, 0.3342, 0.5126], ["C", 0.1667, 0.5, 0.4994], ["C", 0.3333, 0.8333, 0.4994], ["C", 0.1667, 1.0, 0.4994], ["C", 0.3333, 0.3333, 0.4994], ["C", 0.5, 0.6667, 0.4994], ["C", 0.5, 0.1667, 0.4994], ["C", 0.6667, 0.5, 0.4994], ["C", 0.8333, 0.8333, 0.4994], ["C", 0.6667, 1.0, 0.4994], ["C", 0.8333, 0.3333, 0.4994], ["C", 0.0, 0.6667, 0.4994], ["C", 0.0, 0.1667, 0.4994], ["Si", 0.1667, 0.5, 0.4604], ["Si", 0.3333, 0.8333, 0.4604], ["Si", 0.1667, 1.0, 0.4604], ["Si", 0.3333, 0.3333, 0.4604], ["Si", 0.5, 0.6667, 0.4604], ["Si", 0.5, 0.1667, 0.4604], ["Si", 0.6667, 0.5, 0.4604], ["Si", 0.8333, 0.8333, 0.4604], ["Si", 0.6667, 1.0, 0.4604], ["Si", 0.8333, 0.3333, 0.4604], ["Si", 0.0, 0.6667, 0.4604], ["Si", 0.0, 0.1667, 0.4604], ["C", 0.1667, 0.6667, 0.4474], ["C", 0.3333, 0.0, 0.4474], ["C", 0.1667, 0.1667, 0.4474], ["C", 0.3333, 0.5, 0.4474], ["C", 0.5, 0.8333, 0.4474], ["C", 0.5, 0.3333, 0.4474], ["C", 0.6667, 0.6667, 0.4474], ["C", 0.8333, 0.0, 0.4474], ["C", 0.6667, 0.1667, 0.4474], ["C", 0.8333, 0.5, 0.4474], ["C", 0.0, 0.8333, 0.4474], ["C", 0.0, 0.3333, 0.4474], ["Si", 0.1667, 0.6667, 0.4086], ["Si", 0.3333, 0.0, 0.4086], ["Si", 0.1667, 0.1667, 0.4086], ["Si", 0.3333, 0.5, 0.4086], ["Si", 0.5, 0.8333, 0.4086], ["Si", 0.5, 0.3333, 0.4086], ["Si", 0.6667, 0.6667, 0.4086], ["Si", 0.8333, 0.0, 0.4086], ["Si", 0.6667, 0.1667, 0.4086], ["Si", 0.8333, 0.5, 0.4086], ["Si", 0.0, 0.8333, 0.4086], ["Si", 0.0, 0.3333, 0.4086], ["C", 1.0, 0.5, 0.3957], ["C", 0.1667, 0.8333, 0.3957], ["C", 0.0, 0.0, 0.3957], ["C", 0.1667, 0.3333, 0.3957], ["C", 0.3333, 0.6667, 0.3957], ["C", 0.3333, 0.1667, 0.3957], ["C", 0.5, 0.5, 0.3957], ["C", 0.6667, 0.8333, 0.3957], ["C", 0.5, 1.0, 0.3957], ["C", 0.6667, 0.3333, 0.3957], ["C", 0.8333, 0.6667, 0.3957], ["C", 0.8333, 0.1667, 0.3957], ["Si", 1.0, 0.5, 0.3568], ["Si", 0.1667, 0.8333, 0.3568], ["Si", 0.0, 0.0, 0.3568], ["Si", 0.1667, 0.3333, 0.3568], ["Si", 0.3333, 0.6667, 0.3568], ["Si", 0.3333, 0.1667, 0.3568], ["Si", 0.5, 0.5, 0.3568], ["Si", 0.6667, 0.8333, 0.3568], ["Si", 0.5, 1.0, 0.3568], ["Si", 0.6667, 0.3333, 0.3568], ["Si", 0.8333, 0.6667, 0.3568], ["Si", 0.8333, 0.1667, 0.3568], ["C", 0.1667, 0.6667, 0.3438], ["C", 0.3333, 0.0, 0.3438], ["C", 0.1667, 0.1667, 0.3438], ["C", 0.3333, 0.5, 0.3438], ["C", 0.5, 0.8333, 0.3438], ["C", 0.5, 0.3333, 0.3438], ["C", 0.6667, 0.6667, 0.3438], ["C", 0.8333, 0.0, 0.3438], ["C", 0.6667, 0.1667, 0.3438], ["C", 0.8333, 0.5, 0.3438], ["C", 0.0, 0.8333, 0.3438], ["C", 0.0, 0.3333, 0.3438], ["H", 0.1667, 0.6667, 0.3217], ["H", 0.3333, 0.0, 0.3217], ["H", 0.1667, 0.1667, 0.3217], ["H", 0.3333, 0.5, 0.3217], ["H", 0.5, 0.8333, 0.3217], ["H", 0.5, 0.3333, 0.3217], ["H", 0.6667, 0.6667, 0.3217], ["H", 0.8333, 0.0, 0.3217], ["H", 0.6667, 0.1667, 0.3217], ["H", 0.8333, 0.5, 0.3217], ["H", 0.0, 0.8333, 0.3217], ["H", 0.0, 0.3333, 0.3217], ["Si", 0.0028, 0.5, 0.9985], ["Si", 0.166, 0.8308, 0.9995], ["Si", 0.9989, 0.9998, 0.9988], ["Si", 0.1645, 0.3329, 0.9981], ["Si", 0.3323, 0.6666, 0.9984], ["Si", 0.3297, 0.1643, 0.9992], ["Si", 0.4992, 0.5003, 0.9998], ["Si", 0.6665, 0.8328, 0.9995], ["Si", 0.5038, 0.0031, 0.9991], ["Si", 0.6616, 0.3306, 0.9997], ["Si", 0.8321, 0.6665, 0.9996], ["Si", 0.835, 0.1714, 0.9997], ["C", 0.1649, 0.665, 0.0129], ["C", 0.3327, 0.9974, 0.0126], ["C", 0.1634, 0.1655, 0.0128], ["C", 0.3311, 0.4983, 0.0122], ["C", 0.499, 0.8329, 0.0121], ["C", 0.4951, 0.3313, 0.0129], ["C", 0.6654, 0.6656, 0.0136], ["C", 0.8315, 0.9997, 0.0122], ["C", 0.6656, 0.167, 0.0136], ["C", 0.832, 0.4977, 0.0116], ["C", 0.9985, 0.8313, 0.0128], ["C", 1.0, 0.3344, 0.0134], ["Si", 0.1667, 0.6667, 0.0514], ["Si", 0.3338, 1.0, 0.0513], ["Si", 0.1667, 0.1673, 0.0513], ["Si", 0.3331, 0.4999, 0.0511], ["Si", 0.5002, 0.8337, 0.0511], ["Si", 0.4991, 0.3332, 0.0515], ["Si", 0.6669, 0.667, 0.0518], ["Si", 0.8336, 0.0005, 0.0512], ["Si", 0.6671, 0.1671, 0.0517], ["Si", 0.8339, 0.4999, 0.051], ["Si", 0.0002, 0.8335, 0.0514], ["Si", 0.0009, 0.3343, 0.0516], ["C", 0.1667, 0.5, 0.0647], ["C", 0.3333, 0.8333, 0.0647], ["C", 0.1667, 1.0, 0.0647], ["C", 0.3333, 0.3333, 0.0647], ["C", 0.5, 0.6667, 0.0647], ["C", 0.5, 0.1667, 0.0647], ["C", 0.6667, 0.5, 0.0647], ["C", 0.8333, 0.8333, 0.0647], ["C", 0.6667, 1.0, 0.0647], ["C", 0.8333, 0.3333, 0.0647], ["C", 0.0, 0.6667, 0.0647], ["C", 0.0, 0.1667, 0.0647], ["Si", 0.1667, 0.5, 0.1036], ["Si", 0.3333, 0.8333, 0.1036], ["Si", 0.1667, 1.0, 0.1036], ["Si", 0.3333, 0.3333, 0.1036], ["Si", 0.5, 0.6667, 0.1036], ["Si", 0.5, 0.1667, 0.1036], ["Si", 0.6667, 0.5, 0.1036], ["Si", 0.8333, 0.8333, 0.1036], ["Si", 0.6667, 1.0, 0.1036], ["Si", 0.8333, 0.3333, 0.1036], ["Si", 0.0, 0.6667, 0.1036], ["Si", 0.0, 0.1667, 0.1036], ["C", 0.1667, 0.6667, 0.1166], ["C", 0.3333, 0.0, 0.1166], ["C", 0.1667, 0.1667, 0.1166], ["C", 0.3333, 0.5, 0.1166], ["C", 0.5, 0.8333, 0.1166], ["C", 0.5, 0.3333, 0.1166], ["C", 0.6667, 0.6667, 0.1166], ["C", 0.8333, 0.0, 0.1166], ["C", 0.6667, 0.1667, 0.1166], ["C", 0.8333, 0.5, 0.1166], ["C", 0.0, 0.8333, 0.1166], ["C", 0.0, 0.3333, 0.1166], ["Si", 0.1667, 0.6667, 0.1555], ["Si", 0.3333, 0.0, 0.1555], ["Si", 0.1667, 0.1667, 0.1555], ["Si", 0.3333, 0.5, 0.1555], ["Si", 0.5, 0.8333, 0.1555], ["Si", 0.5, 0.3333, 0.1555], ["Si", 0.6667, 0.6667, 0.1555], ["Si", 0.8333, 0.0, 0.1555], ["Si", 0.6667, 0.1667, 0.1555], ["Si", 0.8333, 0.5, 0.1555], ["Si", 0.0, 0.8333, 0.1555], ["Si", 0.0, 0.3333, 0.1555], ["C", 1.0, 0.5, 0.1683], ["C", 0.1667, 0.8333, 0.1683], ["C", 0.0, 0.0, 0.1683], ["C", 0.1667, 0.3333, 0.1683], ["C", 0.3333, 0.6667, 0.1683], ["C", 0.3333, 0.1667, 0.1683], ["C", 0.5, 0.5, 0.1683], ["C", 0.6667, 0.8333, 0.1683], ["C", 0.5, 1.0, 0.1683], ["C", 0.6667, 0.3333, 0.1683], ["C", 0.8333, 0.6667, 0.1683], ["C", 0.8333, 0.1667, 0.1683], ["Si", 1.0, 0.5, 0.2073], ["Si", 0.1667, 0.8333, 0.2073], ["Si", 0.0, 0.0, 0.2073], ["Si", 0.1667, 0.3333, 0.2073], ["Si", 0.3333, 0.6667, 0.2073], ["Si", 0.3333, 0.1667, 0.2073], ["Si", 0.5, 0.5, 0.2073], ["Si", 0.6667, 0.8333, 0.2073], ["Si", 0.5, 1.0, 0.2073], ["Si", 0.6667, 0.3333, 0.2073], ["Si", 0.8333, 0.6667, 0.2073], ["Si", 0.8333, 0.1667, 0.2073], ["C", 0.1667, 0.6667, 0.2203], ["C", 0.3333, 0.0, 0.2203], ["C", 0.1667, 0.1667, 0.2203], ["C", 0.3333, 0.5, 0.2203], ["C", 0.5, 0.8333, 0.2203], ["C", 0.5, 0.3333, 0.2203], ["C", 0.6667, 0.6667, 0.2203], ["C", 0.8333, 0.0, 0.2203], ["C", 0.6667, 0.1667, 0.2203], ["C", 0.8333, 0.5, 0.2203], ["C", 0.0, 0.8333, 0.2203], ["C", 0.0, 0.3333, 0.2203], ["H", 0.1667, 0.6667, 0.2423], ["H", 0.3333, 0.0, 0.2423], ["H", 0.1667, 0.1667, 0.2423], ["H", 0.3333, 0.5, 0.2423], ["H", 0.5, 0.8333, 0.2423], ["H", 0.5, 0.3333, 0.2423], ["H", 0.6667, 0.6667, 0.2423], ["H", 0.8333, 0.0, 0.2423], ["H", 0.6667, 0.1667, 0.2423], ["H", 0.8333, 0.5, 0.2423], ["H", 0.0, 0.8333, 0.2423], ["H", 0.0, 0.3333, 0.2423], ["O", 0.6972, 0.7824, 0.8122], ["O", 0.0022, 0.5253, 0.5972], ["O", 0.4648, 0.1523, 0.747], ["O", 0.0911, 0.4949, 0.915], ["Ge", 0.8259, 0.8253, 0.6164], ["Ge", 0.0497, 0.3577, 0.779], ["O", 0.4345, 0.5165, 0.8329], ["O", 0.743, 0.2675, 0.9242], ["Ge", 0.4836, 0.9987, 0.7576], ["O", 0.3594, 0.9596, 0.8711], ["O", 0.174, 0.3458, 0.599], ["Ge", 0.1762, 0.7012, 0.6202], ["O", 0.0441, 0.6364, 0.8658], ["Ge", 0.0517, 0.4891, 0.88], ["O", 0.8267, 0.6684, 0.5985], ["O", 0.1767, 0.8993, 0.8307], ["Ge", 0.8454, 0.4866, 0.622], ["Ga", 0.5813, 0.5198, 0.6322], ["Ge", 0.5918, 0.0671, 0.6661], ["Ge", 0.1394, 0.7209, 0.8348], ["O", 0.6249, 0.3344, 0.7895], ["O", 0.0931, 0.8873, 0.7759], ["O", 0.6358, 0.3187, 0.9668], ["O", 0.6632, 0.6656, 0.9163], ["O", 0.8964, 0.3728, 0.6447], ["O", 0.308, 0.1635, 0.7996], ["O", 0.6967, 0.3736, 0.7332], ["O", 0.3235, 0.6661, 0.9657], ["Ge", 0.8012, 0.1888, 0.8994], ["Ga", 0.4312, 0.2664, 0.7726], ["O", 0.673, 0.1127, 0.7644], ["O", 0.1503, 0.0918, 0.6782], ["O", 0.8661, 0.6354, 0.754], ["O", 0.8757, 0.331, 0.8739], ["O", 0.5195, 0.8855, 0.6732], ["O", 0.291, 0.8631, 0.6389], ["O", 0.072, 0.2849, 0.7488], ["Ge", 0.7714, 0.8312, 0.8971], ["O", 0.6848, 0.8354, 0.5976], ["O", 0.2919, 0.7042, 0.836], ["O", 0.4448, 0.8574, 0.7357], ["O", 0.2849, 0.7848, 0.9161], ["O", 0.6769, 0.7139, 0.6429], ["O", 0.0843, 0.8369, 0.7116], ["Ge", 0.3863, 0.0259, 0.6202], ["O", 0.8683, 0.092, 0.8515], ["Ge", 0.3123, 0.9513, 0.9058], ["Ga", 0.2959, 0.4946, 0.6209], ["Ga", 0.9972, 0.316, 0.945], ["O", 0.6435, 0.0427, 0.8863], ["O", 0.7097, 0.3551, 0.598], ["O", 0.1946, 0.121, 0.7337], ["O", 0.5022, 0.1374, 0.6458], ["O", 0.1583, 0.9642, 0.9131], ["Ge", 0.9767, 0.0298, 0.6658], ["O", 0.664, 0.1882, 0.6933], ["O", 0.7207, 0.0635, 0.644], ["O", 0.0015, 0.9911, 0.9658], ["Ge", 0.2023, 0.023, 0.7054], ["Ge", 0.9319, 0.2637, 0.8372], ["O", 0.1959, 0.5641, 0.6426], ["O", 0.5109, 0.6532, 0.6953], ["O", 0.5787, 0.9741, 0.8315], ["O", 0.4834, 0.507, 0.5995], ["Ge", 0.586, 0.1726, 0.9443], ["O", 0.9472, 0.1907, 0.9148], ["O", 0.3159, 0.1454, 0.9663], ["Ge", 0.6777, 0.3558, 0.8267], ["Ge", 0.4119, 0.4621, 0.6873], ["Ga", 0.4311, 0.7777, 0.7018], ["Ge", 0.6626, 0.6622, 0.9518], ["O", 0.3107, 0.6584, 0.5981], ["O", 0.8599, 0.1859, 0.5971], ["O", 0.9723, 0.9735, 0.5968], ["O", 0.2105, 0.4998, 0.7905], ["O", 0.0066, 0.6431, 0.6412], ["O", 0.4901, 0.3621, 0.6958], ["O", 0.2296, 0.6683, 0.6944], ["Ge", 0.7322, 0.2984, 0.764], ["O", 0.3347, 0.1352, 0.6002], ["O", 0.9174, 0.4029, 0.7675], ["O", 0.7031, 0.526, 0.8354], ["O", 0.8161, 0.6628, 0.9659], ["O", 0.8384, 0.1894, 0.9671], ["O", 0.0142, 0.1923, 0.649], ["Ge", 0.5349, 0.0494, 0.8586], ["O", 0.247, 0.3947, 0.7045], ["O", 0.3683, 0.0413, 0.6988], ["O", 0.5575, 0.2211, 0.8488], ["O", 0.4537, 0.1165, 0.9192], ["Ga", 0.7191, 0.9263, 0.8361], ["O", 0.1587, 0.8236, 0.9656], ["Ge", 0.1272, 0.7023, 0.7177], ["O", 0.1096, 0.4142, 0.8509], ["Ga", 0.1821, 0.6618, 0.9436], ["O", 0.5217, 0.017, 0.9657], ["O", 0.4001, 0.4609, 0.6501], ["O", 0.0187, 0.6298, 0.8065], ["Ga", 0.0473, 0.5356, 0.6673], ["O", 0.1444, 0.6742, 0.752], ["O", 0.0192, 0.5025, 0.9646], ["Ga", 0.71, 0.7575, 0.6806], ["Ge", 0.6189, 0.6335, 0.8345], ["O", 0.3901, 0.3891, 0.7548], ["O", 0.986, 0.2277, 0.8051], ["O", 0.9458, 0.8849, 0.6446], ["Ga", 0.2789, 0.536, 0.8253], ["O", 0.15, 0.3282, 0.9653], ["O", 0.1602, 0.818, 0.5952], ["O", 0.4946, 0.9949, 0.5969], ["O", 0.6768, 0.7638, 0.8637], ["Ga", 0.1561, 0.9944, 0.9492], ["Ge", 0.8114, 0.5546, 0.7213], ["Ge", 0.2403, 0.9796, 0.7985], ["O", 0.8273, 0.3349, 0.8217], ["Ga", 0.5265, 0.2217, 0.7081], ["O", 0.3758, 0.9399, 0.787], ["Ge", 0.8774, 0.2066, 0.6323], ["Ge", 0.0249, 0.7004, 0.7737], ["O", 0.7097, 0.4729, 0.6442], ["Ge", 0.2296, 0.2998, 0.7356], ["O", 0.7509, 0.6325, 0.6993], ["O", 0.8331, 0.9462, 0.6892], ["O", 0.9623, 0.5471, 0.7034], ["O", 0.5113, 0.5117, 0.9662], ["O", 0.6657, 0.8166, 0.9659]]}, "definitions": "The barrier for holes is the channel's valence edge less the insulator's, and that for electrons is the insulator's conduction edge less the channel's. By our own rule, the glass's valence edge passes over one filled level for every 20 anions, which in oxides usually puts it 0.2 to 0.7 eV under the highest, and with nitrogen can put it further. Its conduction edge passes over up to as many empty levels that are spread over fewer than ten atoms.", "run_times": ["r²SCAN and HSE06 on the channel's crystal (8 atoms): 8 s on 16 vCPUs (Intel Xeon).", "melt, quench and vibrations of the glass with PET-MAD, 6 runs (114 atoms): 1,743 to 1,894 s each on 4 vCPUs (AMD EPYC).", "r²SCAN relaxation of the glass in the DFT code, 6 runs (114 atoms): 150 to 1,273 s each on 16 vCPUs (Intel Xeon).", "levels of the glass in the DFT code, once with HSE06 and twice with dielectric-dependent PBE0, 6 runs (114 atoms): 797 to 2,028 s each on 16 vCPUs (AMD EPYC, Intel Xeon).", "melt and quench of the insulator on the channel with PET-MAD, 10 runs (294 atoms): 966 to 7,443 s each on 16 vCPUs (AMD EPYC, Intel Xeon).", "r²SCAN relaxation of the stack in the DFT code, 10 runs (390 atoms): 240 to 1,177 s each on 16 vCPUs (Intel Xeon)."]}